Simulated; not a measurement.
{"formula": "AgMgVO4", "space_group": "Pnma", "property": "point defect", "of": {"defect": "V vacancy"}, "method": {"name": "DD-RSH-CAM supercell at one k-point, with the atoms held where r²SCAN left them after a search in PBEsol, and corrected for its size", "program": "VASP 6.6.1, with our DFT code for the band gap and the permittivities, and pydefect 0.10.1 for the correction", "known_error": "This sort of defect wasn't checked systematically, but donors' levels deeper than 0.1 eV were 0.4 eV from measured ones on average, and anion vacancies' 0.2 eV."}, "notes": ["Charges from +3 to −5 were calculated, in a supercell of 112 atoms whose images lie 11.6 Å apart. There, at one mean-value k-point, away from Γ, VASP relaxed 70 defect structures with PBEsol, and then, with r²SCAN, the best at each charge that the defect held. A relaxation stops, often at its first step in the second functional, once it is predicted to gain under 4 meV more in the first or 8 meV in the second, and that gain is counted. One that runs out of steps may have up to 50 meV left. The size correction (after Kumagai and Oba) uses a static permittivity of 13 to 30 by axis.", "Each charge's spin was chosen at a k-point that splits degenerate levels, and in PBEsol unless another came close there, so a higher one may be the true one. Only the nearest neighbours are listed, so longer bonds may be left out.", "The remaining notes are on the crystal's structure and ground state.", "r²SCAN puts Cu's and Ag's filled d levels too high, so such a compound's gap is typically 0.8 to 1.5 eV too narrow, and can close."], "caution": "Some of these results are doubtful; see the notes after them.", "values": {"host_band_gap_eV": 5.24, "stable_charges": [2, -1, -2, -4, -5], "further_charges_may_be_stable": true, "transition_levels": [{"charges": "+2/-1", "above_valence_band_eV": 2.18, "below_conduction_band_eV": 3.06}, {"charges": "-1/-2", "above_valence_band_eV": 2.66, "below_conduction_band_eV": 2.58}, {"charges": "-2/-4", "above_valence_band_eV": 3.33, "below_conduction_band_eV": 1.91}, {"charges": "-4/-5", "above_valence_band_eV": 3.82, "below_conduction_band_eV": 1.42}]}, "structure": {"cell": {"a": 9.408, "b": 6.705, "c": 5.315}, "sites": [["Ag", "4c", 0.1507, 0.25, 0.4973], ["Mg", "4a", 0, 0, 0], ["V", "4c", 0.3218, 0.25, 0.023], ["O", "4c", 0.1348, 0.25, 0.0584], ["O", "4c", 0.3841, 0.25, 0.7141], ["O", "8d", 0.1144, 0.5516, 0.6833]], "relaxed_in": "r²SCAN", "starting_structure": "a calculated one from the Materials Project"}, "ground_state": {"method": "r²SCAN", "program": "our DFT code", "energy_above_hull_meV_per_atom": 11, "magnetic_order": "none"}, "notes_on_the_results": {"notes": ["VASP then ran DD-RSH-CAM on ten of the defect's structures and on the perfect cell, with the atoms held. Those are the states that were stable in r²SCAN or might become so, and the hybrid hasn't tested any other charge. The valence-band top is the perfect cell's highest level, moved by r²SCAN's step from its k-point to the true top, and the gap of 5.2 eV is DD-RSH-CAM's by our DFT code. DD-RSH-CAM's share of exact exchange falls from 100% at short range to 23% at long range, which is the inverse of the crystal's electronic permittivity, and is half way between at 0.3 Å. Where a band edge is made of d levels whose shell isn't full, DD-RSH-CAM's gap can be far too wide: by 1 to 3 eV in the monoxides from MnO to NiO (Liu et al., 2020, J. Phys.: Condens. Matter 32, 015502). In our tests it is 0.7 eV too wide in TiO₂, whose shell is empty, and in LiCoO₂, whose cobalt has no moment, it is 6.5 eV where HSE06 gives 4.2.", "A hybrid can put a charge's structures and spins in another order than r²SCAN does, and tends to favour bonds between anions. So any other one that r²SCAN had relaxed was to be repeated too, if by r²SCAN's differences of energy it would come within 0.2 eV of being stable in DD-RSH-CAM, or within 0.8 eV where it has more such bonds than r²SCAN's choice. That added three runs, at a charge of −1 and −2. For the charge of −1, a state with one more such bond and two unpaired electrons lies 0.24 eV below the first one that DD-RSH-CAM ran, and takes its place. r²SCAN had put it 0.60 eV above its own choice. For the charge of −2, a state with one more such bond and one unpaired electron lies 0.33 eV below the first one that DD-RSH-CAM ran, and takes its place. r²SCAN had put it 0.71 eV above its own choice.", "As the Fermi level rises through the gap, the defect's charge goes from +2 to −1, then −2, then −4, then −5. (+2/−1) lies 2.18 eV above the valence-band top and 3.06 eV below the conduction-band bottom. It takes more than one electron at once (negative U), and there the charge +1 lies 1.74 eV higher and 0 lies 0.84 eV higher. (−1/−2) lies 2.66 eV above the valence-band top and 2.58 eV below the conduction-band bottom. (−2/−4) lies 3.33 eV above the valence-band top and 1.91 eV below the conduction-band bottom. It takes more than one electron at once (negative U), and there the charge −3 lies 0.44 eV higher. (−4/−5) lies 3.82 eV above the valence-band top and 1.42 eV below the conduction-band bottom.", "At a charge of −5, one Ag atom nearby moves 2.1 Å towards the site, and then has 2 O at 2.01 Å, while one other Ag atom moves 1.1 Å towards the site. At a charge of −4, with one unpaired electron and 84% of the atoms' spin on one Ag and two O, one Ag atom nearby moves 2.1 Å towards the site, and then has 2 O at 1.99 to 2.04 Å, while one other Ag atom moves 1.1 Å towards the site. At a charge of −2, with one unpaired electron and 65% of the atoms' spin on one Ag and one O, one Ag atom nearby moves 1.9 Å towards the site, and then has 2 O at 1.98 to 2.05 Å, and two O have formed a bond of 1.48 Å. At a charge of −1, with two unpaired electrons and 70% of the atoms' spin on two O and one Ag, one Ag atom nearby moves 2.0 Å towards the site, and then has 3 O at 1.99 to 2.42 Å, and two O have formed a bond of 1.51 Å. At a charge of +2, with one unpaired electron and 82% of the atoms' spin on three O, one O atom nearby moves 1.9 Å, into the empty site, and then has 1 O at 1.34 Å, while one other O atom moves 1.6 Å, and 4 atoms have between them formed 2 O–O bonds of 1.33 Å.", "At a charge of +2, DD-RSH-CAM leaves a force of 3.8 eV/Å, net of any in the perfect cell, on an atom, so that state might gain up to some tenths of an eV by relaxing.", "At a charge of −3 or above, the vacancy's holes can bond the anions around it in many ways. So further starting structures brought those anions together, or moved one towards the empty site. The most promising new structures, if any, were also relaxed in r²SCAN, and count where it finds them clearly lower. A still lower one isn't ruled out. At a charge of −5 the correction for the cell's size is 2.8 eV. It takes the charge as a point, and hasn't been tested here at so high a charge, so what rests on that state is less sure than usual.", "The study in r²SCAN has these doubts, which the hybrid hasn't tested. With the Fermi level at the conduction-band bottom, Mg on V's site and a distant vacancy of Mg together may cost less, so there this vacancy may turn into such a pair.", "In r²SCAN another spin lay about as low at a charge of 0. The hybrid wasn't run with that spin, so such a charge may be more stable than it seems here."]}, "run_times": {"this_property": ["Our DFT code, r²SCAN DFPT permittivity and Born charges with their ground state (28 atoms, 48 k-points, further k-points of its own for the field's response): 31 s on 16 vCPUs (AMD EPYC).", "Our DFT code, RPA@r²SCAN dielectric matrix at one q-point with its ground state (28 atoms, 2 k-points, 1,399 empty bands, 150 eV screening cutoff): 46 s on 16 vCPUs (AMD EPYC).", "Our DFT code, DD-RSH-CAM single point (28 atoms, 32 k-points): 2.6 min on 16 vCPUs (AMD EPYC).", "Our DFT code, DD-RSH-CAM's screened stand-in single point with band energies (28 atoms, 32 k-points, bands at 3 k-points): 3.5 min on 16 vCPUs (AMD EPYC).", "Our DFT code, r²SCAN single point (28 atoms, 36 k-points): 16 s on 4 vCPUs (AMD EPYC).", "Our DFT code, HSE06 single point with band energies (28 atoms, 32 k-points, bands at 3 k-points): 2.3 min on 16 vCPUs (AMD EPYC).", "Our DFT code, r²SCAN single point with band energies (28 atoms, 64 k-points, bands at 4 k-points): 22 s on 4 vCPUs (AMD EPYC).", "Our DFT code, r²SCAN DFPT Γ-point phonons, permittivity and Born charges with their ground state (28 atoms, 48 k-points, further k-points of its own for the field's response): 2.2 min on 16 vCPUs (AMD EPYC).", "pydefect, finite-size charge corrections, 99 runs: 2 to 4 s each on 4 vCPUs, summing to 4.4 min.", "Its runs, timed or not, include those on the perfect crystal, and the semilocal search for the defect's structures."]}}